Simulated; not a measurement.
{"series": "Ru(acac)2(CO)2* + H* → Ru(acac)(CO)2* + Hacac* (Hacac is acetylacetone (enol), C5H8O2) (acac is acetylacetonate, C5H7O2), on the clean faces of conductors", "what_changes": "the face", "about": "These values are gathered from the members' own records, and the series may have further members that aren't given here. A pair of members is compared in the methods that have both. The methods disagree on it if two put it in opposite orders, each by more than any stated margin, and it's otherwise too close to tell if one is within that margin. Signs are counted likewise. A percentage is null where the mean size is within the margin. Agreement between methods doesn't show that they're right.", "quantities": [{"quantity": "the reaction's energy, in eV", "methods_and_checks": ["Plane-wave PAW DFT. rev-vdW-DF2 made the structures and vibrations, from starts that learned potentials proposed, and r²SCAN+rVV10, optB88-vdW and RPBE are single points on those structures. optB88-vdW is close kin to rev-vdW-DF2, so their agreement shows little, and RPBE has no dispersion, so it binds large fragments too weakly. A star marks what is adsorbed. Each fragment is alone in its cell on a clean face, where a film that grows is crowded and rough. Energies are electronic, with no zero-point energy unless they say so. Against 9 binding energies of H, O and small molecules on Ru, Rh and Ir, derived from measurements, the mean absolute error was 0.33 eV (29% of the mean size) in rev-vdW-DF2, 0.49 (43%) in r²SCAN+rVV10, 0.33 (29%) in optB88-vdW and 0.29 (25%) in RPBE. In rev-vdW-DF2, all of them were too strong. RPBE's error is mostly that of NH₃ and two alkanes, which it binds too weakly or not at all. In rev-vdW-DF2, 7 differences between them of over 0.2 eV (0.61 on average) were 25% off, and 100% had the right sign. So rev-vdW-DF2 missed our pass mark (0.2 eV and 25%, with differences under 50% off and 85% right in sign). Trends between faces are barely tested. No measured case had a halogen, a precursor or a large ligand, or was on Mo or a compound. In all 26 whole reactions that were checked against tabulated enthalpies (of metal halides, carbonyls and RuO₄), all four methods put the way from the gaseous precursor to the film too far uphill, by a mean 1.6 to 1.9 eV a molecule (47% to 57% of the mean size). Their spread doesn't show this error, and how it's shared among the steps is unknown."], "members": [{"member": "CsCl-type RuSi(110)", "note": "Ru(acac)2(CO)2* is taken as it lands from the gas, with no full bond from its Ru to the slab. A form with one may be much lower, and may be the one in which it lands on another face.", "rev-vdW-DF2": -1.47, "r²SCAN+rVV10": -1.42, "optB88-vdW": -1.35, "RPBE": -1.25}, {"member": "Ru(0001)", "note": "Ru(acac)2(CO)2* is taken as it lands from the gas, with no full bond from its Ru to the slab. A form with one may be much lower, and may be the one in which it lands on another face. Ru(acac)(CO)2* has a ligand that touches its Ru only by another atom than the usual C, which is 2.64 Å away.", "rev-vdW-DF2": -1.14, "r²SCAN+rVV10": -1.0, "optB88-vdW": -0.97, "RPBE": -0.4}, {"member": "Ru(10-11)", "rev-vdW-DF2": -0.41, "r²SCAN+rVV10": -0.21, "optB88-vdW": -0.44, "RPBE": -0.89}, {"member": "Ru(10-15)", "rev-vdW-DF2": -1.97, "r²SCAN+rVV10": -2.1, "optB88-vdW": -1.89, "RPBE": -1.82}, {"member": "RuAl(100)", "note": "Ru(acac)2(CO)2* is taken as it lands from the gas, with no full bond from its Ru to the slab. A form with one may be much lower, and may be the one in which it lands on another face.", "rev-vdW-DF2": -1.57, "r²SCAN+rVV10": -1.62, "optB88-vdW": -1.32, "RPBE": -1.52}, {"member": "RuAl(110)", "note": "Ru(acac)2(CO)2* is taken as it lands from the gas, with no full bond from its Ru to the slab. A form with one may be much lower, and may be the one in which it lands on another face.", "rev-vdW-DF2": -0.82, "r²SCAN+rVV10": -0.47, "optB88-vdW": -0.73, "RPBE": -0.65}]}, {"quantity": "the barrier, as the rise from the reactants to the highest of them, the top and the products, in eV"}]}